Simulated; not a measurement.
{"formula": "Ca2Ni15Cu2", "space_group": "R-3m", "property": "Bader charges", "method": {"name": "r²SCAN, with Bader's analysis of the density", "program": "our DFT code", "known_error": "In our tests on over 100 crystals, our DFT code's and VASP's mean charges of an element differed by 0.01 e in the median, and by about 0.3 e at most, in perchlorates, where our DFT code's match a calculation with all the electrons."}, "notes": ["Sites are numbered by element in the order of the structure's list, and are given only where an element's atoms differ by 0.05 e or more.", "A Bader charge is not an oxidation state: in a salt it's usually smaller, and in an alloy it also counts how the atoms share the space.", "Our own script averages the atoms' charges, and gives any maximum of the density on a bond between two like atoms of a non-metal or metalloid to those atoms.", "Electrons between the atoms, as in an electride, count as an atom's unless the density has a maximum there.", "The remaining notes are on the crystal's structure and ground state.", "r²SCAN can give a metal moments that are too large, or that the real one lacks, and can choose the wrong order."], "values": {"mean_charges_e": {"Ca": 1.37, "Ni": -0.19, "Cu": 0.05}, "charges_of_unlike_sites_e": {"Ni1": -0.19, "Ni2": -0.15, "Ni3": -0.22}, "mean_basin_volumes_Å3": {"Ca": 12.1, "Ni": 12.6, "Cu": 11.6}}, "structure": {"cell": {"a": 8.285, "c": 11.921}, "sites": [["Ca", "6c", 0, 0, 0.344], ["Ni", "9d", 0.5, 0, 0.5], ["Ni", "18f", 0.2913, 0, 0], ["Ni", "18h", 0.1653, 0.8347, 0.1797], ["Cu", "6c", 0, 0, 0.0993]], "relaxed_in": "r²SCAN", "starting_structure": "a calculated one from the Alexandria database"}, "ground_state": {"method": "r²SCAN", "program": "our DFT code", "energy_above_hull_meV_per_atom": 19, "magnetic_order": "ferromagnetic"}, "run_times": {"this_property": ["Our DFT code, r²SCAN single point with Bader charges (19 atoms, 500 k-points, spin-polarised): 1.7 min on 16 vCPUs (Intel Xeon)."]}}